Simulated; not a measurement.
{"formula": "Cu2CdSiSeS3", "space_group": "Cm", "property": "electric field gradients and quadrupole couplings", "method": {"name": "r²SCAN", "program": "dft", "known_error": "In our tests on 74 crystals, 83 quadrupole couplings of various elements lay typically 10% from the measured ones, and within 25% four times in five, though small ones can be far off."}, "notes": ["The gradients are for atoms at rest. Vzz is the tensor's principal value of largest size. A coupling is the size of eQVzz/h, for the isotope's tabulated quadrupole moment Q (Stone, IAEA, INDC(NDS)-0833, 2021). A site's number counts its element's sites in the structure's order.", "The remaining notes are on the crystal's structure and ground state.", "r²SCAN puts Cu's and Ag's filled d levels too high, so such a compound's gap is typically 0.6 to 1.1 eV too narrow, and can close."], "caution": "Some of these results are doubtful; see the notes after them.", "structure": {"cell": {"a": 7.823, "b": 7.805, "c": 6.473, "beta": 126.49}, "sites": [["Cu", "4b", 0, 0.2357, 0], ["Cd", "2a", 0.4908, 0, 0.4784], ["Si", "2a", 0.9813, 0, 0.4806], ["Se", "2a", 0.3443, 0, 0.7537], ["S", "2a", 0.8945, 0, 0.7394], ["S", "4b", 0.3595, 0.2823, 0.2265]], "relaxed_in": "r²SCAN", "starting_structure": "a calculated one from the Open Quantum Materials Database"}, "values": {"sites": {"Cu": {"Vzz_1e21_V_per_m2": 1.47, "asymmetry": 0.3, "Vzz_axis": "towards a neighbouring Se", "isotope": "63Cu", "quadrupole_coupling_size_MHz": 7.83, "highest_NQR_line_MHz": 3.97}, "Cd": {"Vzz_1e21_V_per_m2": 7.58, "asymmetry": 0.11}, "Si": {"Vzz_1e21_V_per_m2": -0.35, "asymmetry": 0.85}, "Se": {"Vzz_1e21_V_per_m2": 22.1, "asymmetry": 0.38}, "S1": {"Vzz_1e21_V_per_m2": 9.15, "asymmetry": 0.43, "isotope": "33S", "quadrupole_coupling_size_MHz": 15.4, "highest_NQR_line_MHz": 7.91}, "S2": {"Vzz_1e21_V_per_m2": 9.35, "asymmetry": 0.09, "isotope": "33S", "quadrupole_coupling_size_MHz": 15.7, "highest_NQR_line_MHz": 7.86}}}, "ground_state": {"method": "r²SCAN", "program": "dft", "energy_above_hull_meV_per_atom": 14, "magnetic_order": "none"}, "notes_on_the_results": {"notes": ["By Löwdin's projections, Cu's d orbitals hold 9.83 electrons, and dxy + dx²−y² − (dxz + dyz)/2 − dz² is −0.01, with z along the axis of Vzz. These counts move charge from anions to cations, so they compare only between sites with like neighbours, and to about 0.03 electron. A positive imbalance makes Vzz more positive, but uneven p orbitals, which aren't counted, often outweigh it.", "Where the asymmetry is near 1, Vzz's sign and axis say little."]}, "run_times": {"this_property": ["r²SCAN single point with electric field gradients (8 atoms, 245 k-points): 17 s on 4 vCPUs (AMD EPYC).", "r²SCAN single point (8 atoms, 245 k-points): 28 s on 4 vCPUs (AMD EPYC).", "Together these used 3.0 vCPU-minutes."]}}